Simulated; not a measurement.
{"formula": "HfAu", "space_group": "P4/nmm", "property": "an error bar on a formation energy", "method": {"name": "BEEF-vdW's ensemble, starting from the crystal as relaxed in r²SCAN", "program": "VASP 6.6.1", "settings": {"compare": "elements"}, "run_in": "BEEF-vdW", "as_run": ["Energies in BEEF-vdW, by VASP. Each spread is one standard deviation over its ensemble of functionals, with the structures and densities held.", "The crystal was relaxed again in BEEF-vdW, and its volume grew by 3.0%."], "by_quantity": ["formation energy: BEEF-vdW, with its ensemble's spread"], "in_general": "The crystal, its elements and competing phases are relaxed in BEEF-vdW, which has an ensemble of variants (Wellendorff et al., 2012). All variants are GGAs with the same dispersion, so their spread misses shared errors. Of our 124 nonmagnetic compounds, 65% had a measured enthalpy within one spread. BEEF-vdW's formation enthalpies averaged 0.18 eV per atom too shallow for insulators, 0.12 for carbides, nitrides and borides, and about right for intermetallics. VASP gives the energies, their parts, forces and stresses, and ASE makes the ensemble's members from the parts. Our own scripts step the structures to their minima, take differences between phases, and work out the members' spread and shares."}, "notes": ["Energies in BEEF-vdW, by VASP. Each spread is one standard deviation over its ensemble of functionals, with the structures and densities held.", "It wasn't set against any competing phase."], "values": {"formation_energy_in_BEEF-vdW_in_eV_per_atom": -0.49, "spread_of_the_formation_energy_over_BEEF-vdW's_ensemble_in_eV_per_atom": 0.123}, "structure": {"origin_choice": 2, "cell": {"a": 3.491, "c": 6.33}, "sites": [["Hf", "2c", 0.25, 0.25, 0.1485], ["Au", "2c", 0.25, 0.25, 0.6278]], "relaxed_in": "r²SCAN", "starting_structure": "a calculated one from the Materials Project"}, "notes_on_the_results": {"notes": ["The crystal was relaxed again in BEEF-vdW, and its volume grew by 3.0%.", "Formation energy: −0.490 eV per atom, with a spread of 0.123, from hcp Hf (space group P6_3/mmc) and fcc Au (space group Fm-3m)."], "on_the_method": {"uncertainty_of_the_calculation": {"formation energy": "0.12 eV per atom"}}}, "run_times": {"this_calculation": ["VASP, BEEF-vdW single point (4 atoms, 64 k-points, light settings): 18 s on 16 vCPUs (Intel Xeon).", "The learned potential PET-OMat, finite-difference Hessian to precondition DFT's relaxation, 2 runs (4 atoms): 9 to 10 s each on 4 vCPUs (Intel Xeon).", "VASP, BEEF-vdW relaxation, 2 runs (4 atoms): 2.0 min (294 k-points, 4 steps) and 3.9 min (1,440 k-points, 3 steps) on 16 vCPUs (AMD EPYC).", "VASP, BEEF-vdW single point with its error ensemble, 3 runs: from 13 s (1 atom, 18×18×18 k-mesh) to 94 s (4 atoms, 1,440 k-points) on 16 vCPUs (AMD EPYC), summing to 3.1 min.", "Together these used 2.5 vCPU-hours."]}}